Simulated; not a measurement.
{"formula": "BaAu2SnSeS3", "space_group": "P1", "property": "Bader charges", "method": {"name": "r²SCAN+rVV10, with Bader's analysis of the density", "program": "our DFT code", "known_error": "In our tests on over 100 crystals, our DFT code's and VASP's mean charges of an element differed by 0.01 e in the median, and by about 0.3 e at most, in perchlorates, where our DFT code's match a calculation with all the electrons."}, "notes": ["Sites are numbered by element in the order of the structure's list, and are given only where an element's atoms differ by 0.05 e or more.", "A Bader charge is not an oxidation state: in a salt it's usually smaller, and in an alloy it also counts how the atoms share the space.", "Our own script averages the atoms' charges, and gives any maximum of the density on a bond between two like atoms of a non-metal or metalloid to those atoms.", "The values leave out spin–orbit coupling."], "caution": "The crystal's structure or ground state is in some doubt; see the notes after the results.", "values": {"mean_charges_e": {"Ba": 1.56, "Au": 0.05, "Sn": 1.48, "Se": -0.68, "S": -0.82}, "charges_of_unlike_sites_e": {"Au1": 0.08, "Au2": 0.01}, "mean_basin_volumes_Å3": {"Ba": 28.4, "Au": 26.6, "Sn": 18.3, "Se": 30.5, "S": 27.6}}, "structure": {"cell": {"a": 6.552, "b": 6.53, "c": 6.57, "alpha": 119.42, "beta": 102.71, "gamma": 105.9}, "sites": [["Ba", "1a", 0, 0, 0], ["Au", "1a", 0.3228, 0.504, 0.8239], ["Au", "1a", 0.6934, 0.4989, 0.1655], ["Sn", "1a", 0.5023, 0.0072, 0.497], ["Se", "1a", 0.5038, 0.6004, 0.4594], ["S", "1a", 0.1531, 0.0456, 0.5383], ["S", "1a", 0.496, 0.9617, 0.1053], ["S", "1a", 0.8568, 0.3851, 0.8709]], "relaxed_in": "r²SCAN+rVV10", "starting_structure": "a calculated one from the Open Quantum Materials Database"}, "ground_state": {"method": "r²SCAN+rVV10", "program": "our DFT code", "energy_above_hull_meV_per_atom": 32, "magnetic_order": "none"}, "notes_on_the_results": {"notes": ["The remaining notes are on the crystal's structure and ground state.", "At its size, the gap in r²SCAN+rVV10 is typically 20 to 40% too narrow, by our tests, and can be under half the real one."]}, "run_times": {"this_property": ["Our DFT code, r²SCAN+rVV10 single point with Bader charges (8 atoms, 6×6×6 k-mesh): 22 s on 16 vCPUs (AMD EPYC)."]}}